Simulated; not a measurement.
{"formula": "Ba4AuBi2", "space_group": "R-3m", "property": "relaxed structure and formation energy", "method": {"name": "r²SCAN+rVV10", "program": "our DFT code"}, "notes": ["A learned potential took the relaxation's first steps, and DFT finished it. No distortion of lower symmetry was looked for, except any that an order of spins or orbitals brings, so the crystal may be unstable against one.", "The values with spin–orbit coupling rest on a further run, with no atom moved. All the others leave it out. In our tests on six compounds, our DFT code and VASP differed by 0.01 eV per atom on average in the coupling's effect on the formation energy.", "The hull is built from a list of measured and predicted phases of these elements, in the same method. Most of those were relaxed by a learned potential and then loosely by DFT, which in a few left the potential's cell as it was.", "In our tests the cohesive energies of 22 transition metals missed by 0.4 eV per atom on average, and a compound carries its elements' errors in proportion.", "Without spin–orbit coupling, which lowers free atoms of Tl, Pb, Bi and Po, the cohesive energy is too high.", "The states at the Fermi level are averaged over about 0.1 eV.", "A label such as Ba1 counts that element's sites, in the structure's order.", "The formation energy is relative to bcc Ba, fcc Au and rhombohedral Bi.", "Our list of phases has no other structure of this formula, so none was compared."], "structure": {"cell": {"a": 5.877, "c": 28.832}, "sites": [["Ba", "6c", 0, 0, 0.1207], ["Ba", "6c", 0, 0, 0.3705], ["Au", "3a", 0, 0, 0], ["Bi", "6c", 0, 0, 0.246]], "relaxed_in": "r²SCAN+rVV10", "before_relaxation": {"source": "a calculated one from the Alexandria database", "space_group": "R-3m", "cell": {"a": 5.97, "c": 29.338}, "sites": [["Ba", "6c", 0, 0, 0.1204], ["Ba", "6c", 0, 0, 0.37], ["Au", "3a", 0, 0, 0], ["Bi", "6c", 0, 0, 0.2455]]}}, "values": {"formation_energy_eV_per_atom": -1.011, "energy_above_hull_meV_per_atom": 62, "cohesive_energy_eV_per_atom": 3.56, "band_gap_eV": 0.0, "states_at_fermi_level_per_eV_per_atom": 0.65, "unenhanced_sommerfeld_coefficient_mJ_per_K2_per_mol_of_atoms": 1.53, "density_g_per_cm3": 6.73, "volume_Å3_per_atom": 41.06, "magnetic_order": "none", "formation_energy_with_spin_orbit_eV_per_atom": -0.997, "band_gap_with_spin_orbit_eV": 0.0, "states_at_fermi_level_with_spin_orbit_per_eV_per_atom": 0.74, "dimensions_of_bonding": 3, "is_polar": false, "nearest_neighbours_Å": {"Ba–Au": 3.48, "Ba–Bi": 3.53}, "neighbours": {"Ba1": "1 Au at 3.48 Å, 4 Bi (3 at 3.53 and 1 at 3.61 Å) and 6 Ba (3 at 4.16 and 3 at 4.31 Å)", "Ba2": "3 Au at 3.56 Å, 4 Bi (1 at 3.59 and 3 at 3.69 Å) and 6 Ba (3 at 4.01 and 3 at 4.16 Å)", "Au": "8 Ba (2 at 3.48 and 6 at 3.56 Å) [cube]", "Bi": "8 Ba at 3.53 to 3.69 Å"}, "lowest_mixture_of_other_formulas": [{"formula": "Ba5AuBi3", "space_group": "P6_3/mcm", "share_of_atoms": 0.429, "formation_energy_eV_per_atom": -1.143, "structure_is_from": "our own calculations"}, {"formula": "Ba5Bi3", "space_group": "P6_3/mcm", "share_of_atoms": 0.381, "formation_energy_eV_per_atom": -1.155, "structure_is_from": "the Materials Project"}, {"formula": "BaAu", "space_group": "Pnma", "share_of_atoms": 0.191, "formation_energy_eV_per_atom": -0.756, "structure_is_from": "the Materials Project"}], "energy_above_that_mixture_meV_per_atom": 62}, "notes_on_the_results": {"notes": ["No lower state came from starting with parallel or opposed spins."], "on_the_method": {"known_error": "On compounds with a large volume per atom in our tests, it missed measured formation enthalpies by 0.06 eV per atom and volumes by 1.7% on average. Its competing phases and elements may have used any of our builds. Put on one zero, their energies agreed within 0.13 meV per atom in nine of ten, but about one magnetic run in fifty ended in another state."}}, "run_times": {"relaxation_and_ground_state": ["The learned potential PET-MAD, first guess at the structure, which DFT may not use (7 atoms): 18 s on 4 vCPUs (AMD EPYC).", "Our DFT code, r²SCAN+rVV10 single point, 8 runs (7 atoms): from 7 s to 57 s (both of those: 108 k-points, spin-polarised, light settings) on 4 vCPUs (AMD EPYC), summing to 2.3 min.", "Our DFT code, r²SCAN+rVV10 single point, 2 runs (14 atoms, 98 k-points, spin-polarised, light settings): 13 to 14 s each on 16 vCPUs (AMD EPYC).", "Our DFT code, r²SCAN+rVV10 relaxation, 2 runs (7 atoms): 13 s (196 k-points, 5 steps) and 13 s (338 k-points, 4 steps) on 16 vCPUs (AMD EPYC).", "Our DFT code, r²SCAN+rVV10 single point with band energies (7 atoms, 196 k-points, bands at 98 k-points): 9 s on 16 vCPUs (AMD EPYC).", "Our DFT code, r²SCAN+rVV10 single point with density of states (7 atoms, 64 k-points, 512-point k-mesh for the density of states): 16 s on 4 vCPUs (AMD EPYC).", "Our DFT code, r²SCAN+rVV10+SOC single point with density of states (7 atoms, 64 k-points, 512-point k-mesh for the density of states): 17 s on 16 vCPUs (AMD EPYC).", "Together these used 33 vCPU-minutes."]}}